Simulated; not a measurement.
{"formula": "Ca3RhAl3Si2", "space_group": "P-62m", "property": "electric field gradients and quadrupole couplings", "method": {"name": "r²SCAN", "program": "dft", "known_error": "In our tests on 74 crystals, 83 quadrupole couplings of various elements lay typically 10% from the measured ones, and within 25% four times in five, though small ones can be far off."}, "notes": ["The gradients are for atoms at rest. Vzz is the tensor's principal value of largest size. A coupling is the size of eQVzz/h, for the isotope's tabulated quadrupole moment Q (Stone, IAEA, INDC(NDS)-0833, 2021)."], "caution": "Some of these results are doubtful; see the notes after them.", "values": {"sites": {"Ca": {"Vzz_1e21_V_per_m2": -0.4, "asymmetry": 0.87, "isotope": "43Ca", "quadrupole_coupling_size_MHz": 0.395, "highest_NQR_line_MHz": 0.078}, "Rh": {"Vzz_1e21_V_per_m2": -4.87, "asymmetry": 0.0}, "Al": {"Vzz_1e21_V_per_m2": -1.65, "asymmetry": 0.45, "Vzz_axis": "along c", "isotope": "27Al", "quadrupole_coupling_size_MHz": 5.84, "highest_NQR_line_MHz": 1.69}, "Si": {"Vzz_1e21_V_per_m2": -4.8, "asymmetry": 0.0}}}, "structure": {"cell": {"a": 6.858, "c": 4.383}, "sites": [["Ca", "3f", 0.4208, 0, 0], ["Rh", "1a", 0, 0, 0], ["Al", "3g", 0.7678, 0, 0.5], ["Si", "2d", "1/3", "2/3", 0.5]], "relaxed_in": "r²SCAN", "starting_structure": "a calculated one from the Alexandria database"}, "ground_state": {"method": "r²SCAN", "program": "dft", "energy_above_hull_meV_per_atom": 91, "magnetic_order": "none"}, "notes_on_the_results": {"notes": ["By Löwdin's projections, Al's p orbital along the axis of Vzz holds 0.85 electrons, and the two across it 0.69 each on average. These counts move charge from anions to cations, so they compare only between sites with like neighbours, and to about 0.03 electron. In our tests an imbalance of under 0.2 electron followed the gradient poorly.", "At Ca, Rh and Si, a coarser mesh of k-points may change the gradient by up to a quarter, or by 0.04 × 10²¹ V/m² where it is small.", "Where the asymmetry is near 1, Vzz's sign and axis say little."]}, "run_times": {"this_property": ["r²SCAN single point with electric field gradients (9 atoms, 2,736 k-points): 11 s on 16 vCPUs (AMD EPYC).", "r²SCAN single point with electric field gradients (9 atoms, 1,500 k-points): 18 s on 4 vCPUs (AMD EPYC).", "r²SCAN single point (9 atoms, 704 k-points): 15 s on 4 vCPUs (AMD EPYC).", "Together these used 5.1 vCPU-minutes."]}}